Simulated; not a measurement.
{"formula": "VFe4AlSi2", "space_group": "R-3m", "property": "shifts of the vibrations at Γ with pressure", "method": {"name": "harmonic modes at Γ, from force constants by perturbation theory in r²SCAN, in cells with 2% less and more volume, with the shape and atoms relaxed", "program": "The DFT code, with our own scripts for the modes and their slopes", "known_error": "In our tests on 14 insulators without moments, half of 62 measured slopes, all under 10 cm⁻¹ per GPa, were met within 0.4, and nine in ten within 1.1."}, "notes": ["A Grüneisen parameter is −d ln ν/d ln V, and a slope is that times the frequency over the bulk modulus, both at zero pressure and 0 K.", "Polar modes are taken at their transverse frequencies.", "In our tests, two codes' Grüneisen parameters differed by up to 0.15 for lines above 170 cm⁻¹, and mostly by up to 0.4 for those from 90 to 150, and none under 90 was compared.", "The remaining notes are on the crystal's structure and ground state.", "In an intermetallic compound, boride, carbide or silicide of a transition metal, the gap in r²SCAN can be too wide as well as too narrow."], "values": {"highest_mode_slope_cm-1_per_GPa": 2.6, "highest_mode_gruneisen_parameter": 1.7, "least_gruneisen_parameter_of_modes_from_50_cm-1": 1.38, "modes": [{"frequency_cm-1": 212, "symmetry": "Eu", "allowed_in": "infrared", "gruneisen_parameter": 1.54, "slope_cm-1_per_GPa": 1.2, "kinetic_energy_and_motion": "Fe 61%, V 28%"}, {"frequency_cm-1": 248, "symmetry": "Eg", "allowed_in": "Raman", "gruneisen_parameter": 1.38, "slope_cm-1_per_GPa": 1.3, "kinetic_energy_and_motion": "Fe 72%, Si 28%"}, {"frequency_cm-1": 287, "symmetry": "A2u", "allowed_in": "infrared", "gruneisen_parameter": 2.0, "slope_cm-1_per_GPa": 2.2, "kinetic_energy_and_motion": "Fe 82%, V 17%"}, {"frequency_cm-1": 294, "symmetry": "Eu", "allowed_in": "infrared", "gruneisen_parameter": 1.98, "slope_cm-1_per_GPa": 2.2, "kinetic_energy_and_motion": "V 55%, Fe 44%"}, {"frequency_cm-1": 324, "symmetry": "A2u", "allowed_in": "infrared", "gruneisen_parameter": 1.44, "slope_cm-1_per_GPa": 1.8, "kinetic_energy_and_motion": "V 60%, Fe 39%"}, {"frequency_cm-1": 325, "symmetry": "A1g", "allowed_in": "Raman", "gruneisen_parameter": 1.9, "slope_cm-1_per_GPa": 2.4, "kinetic_energy_and_motion": "Fe 94%"}, {"frequency_cm-1": 336, "symmetry": "A1g", "allowed_in": "Raman", "gruneisen_parameter": 1.63, "slope_cm-1_per_GPa": 2.1, "kinetic_energy_and_motion": "Fe 99%"}, {"frequency_cm-1": 341, "symmetry": "Eg", "allowed_in": "Raman", "gruneisen_parameter": 1.69, "slope_cm-1_per_GPa": 2.2, "kinetic_energy_and_motion": "Fe 100%"}, {"frequency_cm-1": 359, "symmetry": "A2u", "allowed_in": "infrared", "gruneisen_parameter": 1.99, "slope_cm-1_per_GPa": 2.7, "kinetic_energy_and_motion": "Si 76%, Fe 16%; stretches Fe–Si"}, {"frequency_cm-1": 360, "symmetry": "Eu", "allowed_in": "infrared", "gruneisen_parameter": 1.97, "slope_cm-1_per_GPa": 2.7, "kinetic_energy_and_motion": "Si 81%, Fe 16%; stretches Fe–Si"}, {"frequency_cm-1": 370, "symmetry": "Eg", "allowed_in": "Raman", "gruneisen_parameter": 1.99, "slope_cm-1_per_GPa": 2.8, "kinetic_energy_and_motion": "Si 72%, Fe 28%; stretches Fe–Si"}, {"frequency_cm-1": 381, "symmetry": "A2u", "allowed_in": "infrared", "gruneisen_parameter": 1.68, "slope_cm-1_per_GPa": 2.4, "kinetic_energy_and_motion": "Al 88%"}, {"frequency_cm-1": 385, "symmetry": "A1g", "allowed_in": "Raman", "gruneisen_parameter": 1.52, "slope_cm-1_per_GPa": 2.2, "kinetic_energy_and_motion": "Si 93%; stretches Fe–Si"}, {"frequency_cm-1": 397, "symmetry": "Eu", "allowed_in": "infrared", "gruneisen_parameter": 1.7, "slope_cm-1_per_GPa": 2.6, "kinetic_energy_and_motion": "Al 80%, Fe 17%"}], "bulk_modulus_GPa": 262, "percent_change_of_axes_for_1_percent_of_volume": {"a": 0.33, "c": 0.34}}, "structure": {"cell": {"a": 3.92, "c": 19.24}, "sites": [["V", "3a", 0, 0, 0], ["Fe", "6c", 0, 0, 0.1236], ["Fe", "6c", 0, 0, 0.3732], ["Al", "3b", 0, 0, 0.5], ["Si", "6c", 0, 0, 0.2486]], "relaxed_in": "r²SCAN", "starting_structure": "a guess, made by putting other elements into another crystal's structure, and relaxing or resizing it with learned potentials"}, "ground_state": {"method": "r²SCAN", "program": "dft", "energy_above_hull_meV_per_atom": 0, "magnetic_order": "none"}, "notes_on_the_results": {"notes": ["A separate calculation of its harmonic spectrum, by frozen waves, found no imaginary mode at its own wavevectors."]}, "run_times": {"this_property": ["r²SCAN relaxation in a fixed cell, 5 runs (8 atoms, 500 k-points): from 12 s (1 step) to 20 s (4 steps) on 4 vCPUs (AMD EPYC), summing to 79 s.", "r²SCAN DFPT Γ-point phonons with their ground state, 3 runs (8 atoms, 500 k-points): 33 to 44 s each on 16 vCPUs (Intel Xeon), summing to 1.9 min.", "Together these used 36 vCPU-minutes."]}}